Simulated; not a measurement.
{"formula": "LiAcOTe", "space_group": "P4/nmm", "property": "electric field gradients and quadrupole couplings", "method": {"name": "r²SCAN", "program": "dft", "known_error": "In our tests on 74 crystals, 83 quadrupole couplings of various elements lay typically 10% from the measured ones, and within 25% four times in five, though small ones can be far off."}, "notes": ["The gradients are for atoms at rest. Vzz is the tensor's principal value of largest size. A coupling is the size of eQVzz/h, for the isotope's tabulated quadrupole moment Q (Stone, IAEA, INDC(NDS)-0833, 2021).", "Spin–orbit coupling is left out, which can move the gradients at and beside Te. In our tests it moved some heavy elements' by next to nothing, and Bi's in Bi₂Se₃ by over half.", "We haven't compared a gradient at Ac with measurement, so the known error doesn't cover it.", "The remaining notes are on the crystal's structure and ground state.", "The gap in r²SCAN is typically 20 to 30% too narrow, by our tests.", "With spin–orbit coupling a gap in r²SCAN is usually too narrow, so it needn't be nearer the real one than the gap without."], "values": {"sites": {"Li": {"Vzz_1e21_V_per_m2": -0.014, "asymmetry": 0.0, "Vzz_axis": "along c", "isotope": "7Li", "quadrupole_coupling_size_MHz": 0.014, "highest_NQR_line_MHz": 0.007}, "Ac": {"Vzz_1e21_V_per_m2": 25.9, "asymmetry": 0.0}, "O": {"Vzz_1e21_V_per_m2": 0.21, "asymmetry": 0.0, "isotope": "17O", "quadrupole_coupling_size_MHz": 0.128, "highest_NQR_line_MHz": 0.038}, "Te": {"Vzz_1e21_V_per_m2": 1.44, "asymmetry": 0.0}}}, "structure": {"origin_choice": 2, "cell": {"a": 4.345, "c": 9.855}, "sites": [["Li", "2a", 0.75, 0.25, 0], ["Ac", "2c", 0.25, 0.25, 0.3757], ["O", "2b", 0.75, 0.25, 0.5], ["Te", "2c", 0.25, 0.25, 0.8257]], "relaxed_in": "r²SCAN", "starting_structure": "a calculated one from the Alexandria database"}, "ground_state": {"method": "r²SCAN", "program": "dft", "energy_above_hull_meV_per_atom": 0, "magnetic_order": "none"}, "run_times": {"this_property": ["r²SCAN single point with electric field gradients (8 atoms, 196 k-points): 12 s on 4 vCPUs (Intel Xeon)."]}}